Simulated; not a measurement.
{"formula": "K2YSbSe4", "space_group": "P2/m", "property": "refractive index and optical absorption", "method": {"name": "r²SCAN+rVV10 by independent particles, moved to HSE06's gap, without excitons, local fields, phonons or spin–orbit coupling", "program": "dft", "known_error": "In our tests on 54 crystals with direct gaps over 1.2 eV, it missed the refractive index measured below the gap by 3% on average, while Abbe numbers were about a quarter too high, and absorption near the edge was often only half the measured."}, "notes": ["If p, d or f levels of Sb form a band edge, spin–orbit coupling mixes them, which can shrink the spread between polarisations.", "The onsets share the error of HSE06's gap. In our tests on 150 semiconductors to which it gave 1 to 4 eV, HSE06 missed the measured gap by 0.3 eV on average, and was up to about 1 eV too narrow in ionic ones.", "Coordinates of k are in the reciprocal axes of the conventional cell.", "The remaining notes are on the crystal's structure and ground state.", "The gap in r²SCAN+rVV10 is typically 20 to 30% too narrow, by our tests."], "caution": "Some of these results are doubtful; see the notes after them.", "values": {"refractive_index_at_long_wavelengths": 2.71, "electronic_permittivity": 7.33, "refractive_index_at_589_nm": 3.14, "refractive_index_at_589_nm_by_polarisation": {"nearly perpendicular to the ab plane": 2.77, "along b": 3.25, "at 7° from a": 3.36}, "birefringence_at_long_wavelengths": 0.299, "birefringence_at_589_nm": 0.594, "abbe_number": null, "onset_of_direct_absorption_at_1_per_μm_eV": 2.16, "onset_above_band_gap_eV": 0.19, "onset_of_direct_absorption_at_10_per_μm_eV": 2.77, "direct_absorption_at_589_nm_per_μm": 0.72, "efficiency_of_an_ideal_solar_cell_0.5_μm_thick_by_direct_absorption_percent": 17.3}, "structure": {"cell": {"a": 7.288, "b": 4.176, "c": 7.918, "beta": 107.58}, "sites": [["K", "1a", 0, 0, 0], ["K", "1e", 0.5, 0.5, 0], ["Y", "1f", 0, 0.5, 0.5], ["Sb", "1g", 0.5, 0, 0.5], ["Se", "2m", 0.2349, 0, 0.7077], ["Se", "2n", 0.2617, 0.5, 0.2911]], "relaxed_in": "r²SCAN+rVV10", "starting_structure": "a calculated one from the Alexandria database"}, "ground_state": {"method": "r²SCAN+rVV10", "program": "dft", "energy_above_hull_meV_per_atom": 11, "magnetic_order": "none"}, "notes_on_the_results": {"notes": ["Every transition is moved up by 0.32 eV, which makes the least direct gap 2.04 eV, as in HSE06. The band gap in HSE06 is 1.98 eV, and without phonons nothing is absorbed between the two.", "The transition across r²SCAN+rVV10's least direct gap, at the zone-boundary point k = (0.5, 0, 0), is allowed: its Kane energy 2|p|²/m is 1.52 eV, as a mean over polarisations.", "Some polarisation reaches 1 per μm at 2.06 eV, and at 2.65 eV all of them do, a spread of 0.60 eV. The first polarisation lies perpendicular to the bc plane and the last at 15° from c, 74° apart.", "Up to 9 eV, the mean ε₂, smoothed by 0.1 eV, has peaks of 11 at 3.6 eV and 11 at 4.6 eV.", "Light of 589 nm lies above the direct gap, so the index there is the real part of a complex one, which we haven't tested and which can change fast with the wavelength. The mean index rises by 0.4540 from 656 to 486 nm, for an Abbe number of 4.7, which doesn't count, since the crystal absorbs at or near those wavelengths.", "Sunlight (AM1.5G) offers 15.1 mA/cm² above the band gap of 1.98 eV, of which a film 500 nm thick on a mirror, with no reflection at its front, absorbs 11.3 by direct transitions. With only the radiative loss of a perfect absorber with that gap, a film's efficiency would be 17.3%.", "Spin–orbit coupling, which is left out, narrows the least direct gap by 0.08 eV, and may move the onsets by as much."]}, "run_times": {"this_property": ["HSE06 single point with band energies (8 atoms, 48 k-points, bands at 5 k-points): 16 s on 16 vCPUs (Intel Xeon).", "r²SCAN+rVV10 single point with independent-particle optics (8 atoms, 80 k-points, 101 bands, k·p interpolation between the k-points): 46 s on 4 vCPUs (Intel Xeon).", "r²SCAN+rVV10 single point with independent-particle optics (8 atoms, 80 k-points, 1 k-point for the optics, 21 empty bands): 26 s on 4 vCPUs (Intel Xeon).", "Together these used 9.1 vCPU-minutes."]}}